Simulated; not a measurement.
{"formula": "Ba3SrP2N6", "space_group": "P-3m1", "property": "orbital make-up of the electronic states", "method": {"name": "r²SCAN, with Löwdin's projections of the states", "program": "our DFT code", "known_error": "In our tests on 61 crystals, our DFT code and VASP agreed within 0.05 eV on a centre and 1 point on a share nine times in ten, but another choice of orbitals often changes a share by 10 to 60% of itself, and typically moves a centre by 0.1 eV, or by 0.3 for an early metal's d and 0.7 for a metal's p."}, "notes": ["Our DFT code projects the states on free atoms' orbitals, made orthogonal by Löwdin's method, and our own script averages over energy, so counts and shares are approximate.", "A shell's centre is the mean energy of the middle 80% of its filled states, over all its element's atoms, and its marks are the means around their 10% and 90% points. Its count includes its share of the bonds, so a formally empty shell has one too.", "What a shell has below the lowest energy that is counted, as in the 2s bands of N, O and F, is left out, so its count can be short.", "Energies are from the valence-band top, and states are counted down to −12 eV, or −17 for Ba 5p. A shell may have gaps between its marks, so its centre is a mean and needn't be a level. Weight in a distant band can pull a mark far out, and the centre too.", "The shares of the highest filled and the lowest empty state are means over any states that are degenerate with them. Those within 0.3 eV can differ, since a flatter band nearby can outweigh that state.", "The empty d shells of Ba and Sr are projected on for the shares, and not for the counts.", "The d shells of Ba and Sr are wide enough to take in part of the neighbours' states, so their weight in the filled states can be too high.", "These states are calculated without spin–orbit coupling, which would split Ba 5p."], "caution": "Some of these results are doubtful; see the notes after them.", "structure": {"cell": {"a": 6.107, "c": 7.198}, "sites": [["Ba", "1a", 0, 0, 0], ["Ba", "2d", "1/3", "2/3", 0.2928], ["Sr", "1b", 0, 0, 0.5], ["P", "2d", "1/3", "2/3", 0.7387], ["N", "6i", 0.1842, 0.8158, 0.7308]], "relaxed_in": "r²SCAN", "starting_structure": "a calculated one from the Alexandria database"}, "values": {"filled_shells": {"Ba 5p": {"electrons_per_atom": 5.9, "centre_eV": -12.83, "lower_mark_eV": -13.6, "upper_mark_eV": -11.8}, "P 3p": {"electrons_per_atom": 1.6, "centre_eV": -4.7, "lower_mark_eV": -5.1, "upper_mark_eV": -4.0}, "N 2p": {"electrons_per_atom": 4.5, "centre_eV": -2.58, "lower_mark_eV": -5.2, "upper_mark_eV": -0.9}}, "shares_within_0.3_eV_of_the_valence_band_top_percent": {"N 2p": 94, "Ba 5d": 3, "the rest": 3}, "shares_within_0.3_eV_of_the_conduction_band_bottom_percent": {"Ba 5d": 33, "N 2p": 6, "Sr 4d": 2, "P 3p": 1, "the rest": 58}, "shares_of_the_highest_filled_state_percent": {"N 2p": 98, "the rest": 2}, "shares_of_the_lowest_empty_state_percent": {"Ba 5d": 31, "N 2p": 4, "Sr 4d": 2, "the rest": 62}}, "ground_state": {"method": "r²SCAN", "program": "our DFT code", "energy_above_hull_meV_per_atom": 65, "magnetic_order": "none"}, "notes_on_the_results": {"notes": ["The highest energy at which Ba 5p holds most of the states is −11.84 eV, and the next band begins 4.85 eV above that.", "The rest of the states lies in shells that aren't named, such as most elements' outer s, or in no orbital, as between the atoms. At the conduction-band bottom it is so large that the named shells are a poor description. Most metals' empty p shells aren't projected on, so their neighbours' counts and shares take in part of that weight.", "The remaining notes are on the crystal's structure and ground state.", "At its size, the gap in r²SCAN is typically 20 to 40% too narrow, by our tests, and can be under half the real one."]}, "run_times": {"this_property": ["Our DFT code, r²SCAN single point with density of states, 2 runs (12 atoms, 144 k-points, 968-point k-mesh for the density of states): 14 to 18 s each on 16 vCPUs (AMD EPYC).", "Of these, the runs added for the analysis of the shells (methods run: r²SCAN) used 3.7 vCPU-minutes.", "Of these, the runs added for the analysis of the band edges (methods run: r²SCAN) used 4.8 vCPU-minutes.", "A calculation may also rest on runs that weren't added for it."]}}